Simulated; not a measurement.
{"formula": "LiTl3Te2S6", "space_group": "C2/m", "property": "effective masses", "method": {"name": "r²SCAN without spin–orbit coupling or phonons, as the bare bands' conductivity masses, averaged over each edge's carriers at 300 K", "program": "The DFT code and BoltzTraP2 26.3.1", "known_error": "Without spin–orbit coupling, masses in compounds of Tl, Pb, Bi, Po or At can be far off, and in our tests on two lead chalcogenides were about four times the measured ones or more."}, "notes": ["A carrier's mass is the harmonic mean over directions.", "The distance to the next band is the least at one k-point, among the states within 0.1 eV of the edge.", "Spin–orbit coupling on its heavy atoms can change the masses markedly.", "Coordinates of k are in the reciprocal axes of the conventional cell.", "The remaining notes are on the crystal's structure and ground state.", "The ground state's two gaps alone don't show whether spin–orbit coupling has inverted the bands.", "With spin–orbit coupling a gap in r²SCAN is usually too narrow, unless the bands are inverted, so it needn't be nearer the real one than the gap without."], "caution": "Some of these results are doubtful; see the notes after them.", "structure": {"cell": {"a": 6.817, "b": 11.761, "c": 7.676, "beta": 106.51}, "sites": [["Li", "2a", 0, 0, 0], ["Tl", "2d", 0, 0.5, 0.5], ["Tl", "4h", 0, 0.1605, 0.5], ["Te", "4g", 0, 0.3342, 0], ["S", "4i", 0.2743, 0, 0.8116], ["S", "8j", 0.2398, 0.1705, 0.206]], "relaxed_in": "r²SCAN", "starting_structure": "a calculated one from the Alexandria database"}, "values": {"electron_mass_mₑ": 0.17, "electron_masses_by_direction_mₑ": {"at 5° from [10−1]": 0.092, "at 2° from [101]": 0.27, "along b": 0.37}, "electron_density_of_states_mass_mₑ": 0.2, "effective_density_of_conduction_states_at_300_K_per_cm3": 2.2e+18, "conduction_bottom_at": "zone-boundary point k = (0, 1, 0)", "distance_to_the_next_conduction_band_eV": 0.73, "hole_mass_mₑ": 0.38, "hole_masses_by_direction_mₑ": {"at 13° from [10−1]": 0.22, "along b": 0.5, "at 6° from [101]": 0.7}, "hole_density_of_states_mass_mₑ": 0.38, "effective_density_of_valence_states_at_300_K_per_cm3": 5.9e+18, "valence_top_at": "Γ", "distance_to_the_next_valence_band_eV": 0.72}, "ground_state": {"method": "r²SCAN", "program": "dft", "energy_above_hull_meV_per_atom": 55, "magnetic_order": "none"}, "notes_on_the_results": {"notes": ["Spin–orbit coupling may invert these bands, which would make these masses false.", "The remaining notes are on the crystal's structure and ground state.", "In r²SCAN, a gap as narrow as this crystal's is often half the real one, or less."]}, "run_times": {"this_property": ["r²SCAN single point with band energies, 6 runs (12 atoms, 84 k-points): from 7 s (bands at 55 k-points) to 24 s (bands at 259 k-points) on 16 vCPUs (Intel Xeon), summing to 83 s.", "BoltzTraP2, band interpolation and Boltzmann transport (12 atoms, 3 bands, 673 irreducible k-points): 16 s on 4 vCPUs (AMD EPYC).", "Together these used 23 vCPU-minutes."]}}